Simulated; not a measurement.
{"formula": "Sc2Co", "space_group": "I4/mcm", "property": "relaxed structure and ground state", "method": {"name": "r²SCAN+D4", "program": "dft", "in_general": "The crystal is relaxed with density functional theory in a plane-wave PAW code, using r²SCAN+D4, with spin. That is r²SCAN, a meta-GGA functional, with the D4 correction for dispersion forces. DFT starts from a learned potential's guess (PET-MAD or PET-OMat) where that lies near the starting structure, and from the starting structure too where the guess goes far. A few collinear magnetic orders are tried wherever a moment survives, and the relaxation keeps the starting symmetry unless such an order lowers it. All this is at 0 K, for perfectly ordered crystals, without zero-point energy, spin–orbit coupling or a Hubbard U. D4 adds an attraction between pairs of atoms, whose strength goes by their elements, their numbers of neighbours and their estimated charges, and a term for triples. For many elements the pairs' strength can change abruptly with the number of neighbours, which put steps of up to 40 meV per atom in the energies of their measured crystals as we scaled the cells. Such steps turned up with Be, Na, Mg, K, Ca, Cr, Mn, Fe, Co, Ni, Rb, Sr, Tc, Ru, Pd, In, Sn, Cs, Ba, Eu, Re, Os, Tl and Pb, though seldom with some of them. Smaller ones, of up to about 7 meV per atom, also turned up with some of the other elements, most often Mo and W.", "caveats": ["In our tests, without D4, r²SCAN made most magnetic metals' net moments too large, a few by over half. A weak moment can be several times too large, and even a large one may not be real.", "r²SCAN puts the magnetic metals Cr, Fe and Co too low in energy beside many of their compounds, so one that has been made can seem unstable, most of all where that element is among its competing phases. In our tests, the formation energies of CoSb, Co₂P, Zr₂Co, HfCo₂, FeGe, FeSi and Cr₃Si lay about 0.1 to 0.2 eV per atom above measured ones, but those of Pt's alloys with Cr or Fe (CrPt₃, FePt, FePt₃ and Fe₃Pt) lay about as far below."]}, "notes": ["r²SCAN puts the magnetic metals Cr, Fe and Co too low in energy beside many of their compounds, so one that has been made can seem unstable, most of all where that element is among its competing phases. In our tests, the formation energies of CoSb, Co₂P, Zr₂Co, HfCo₂, FeGe, FeSi and Cr₃Si lay about 0.1 to 0.2 eV per atom above measured ones, but those of Pt's alloys with Cr or Fe (CrPt₃, FePt, FePt₃ and Fe₃Pt) lay about as far below.", "In our tests, without D4, r²SCAN made most magnetic metals' net moments too large, a few by over half. A weak moment can be several times too large, and even a large one may not be real.", "The dispersion term of r²SCAN+D4 can change abruptly with an atom's number of neighbours. As we scaled measured crystals' cells, this put steps of up to 9 meV per atom in the energies of some with Co. We didn't check this crystal or its elements' references for such a step. One could make its cell and energy wrong."], "values": {"volume_Å3_per_atom": 18.54, "density_g_per_cm3": 4.44, "formation_energy_eV_per_atom": -0.131, "band_gap_eV": 0.0, "magnetic_order": "antiferromagnetic", "net_spin_moment_μB_per_formula_unit": 0.0, "largest_atomic_spin_moment_μB": 0.83}, "structure": {"cell": {"a": 6.302, "c": 5.603}, "sites": [["Sc", "8h", 0.1794, 0.6794, 0], ["Co", "4a", 0, 0, 0.25]], "relaxed_in": "r²SCAN+D4", "starting_structure": "a measured one from the Crystallography Open Database", "before_relaxation": {"space_group": "I4/mcm", "cell": {"a": 6.377, "c": 5.618}, "sites": [["Sc", "8h", 0.1744, 0.6744, 0], ["Co", "4a", 0, 0, 0.25]]}}, "measured": ["Measured at an unlisted temperature: a = 6.377 Å and c = 5.618 Å (Havinga et al., Journal of the Less-Common Metals 27, 169, 1972; COD 1524513). The relaxed volume is 2.6% smaller. In the measured cell, the relaxed fractional coordinates put every atom within 0.05 Å of its measured place."], "notes_on_the_results": {"notes": ["Relaxed Sc₂Co: space group I4/mcm, 6 atoms in the primitive cell, 18.54 Å³ per atom, 4.44 g/cm³", "Neighbours: Sc has 4 Co at 2.71 Å and 11 Sc at 3.07 to 3.60 Å. Co has 8 Sc at 2.71 Å and 2 Co at 2.80 Å.", "Formation energy: −0.131 eV per atom, from hcp Sc (space group P6_3/mmc, ferromagnetic in r²SCAN+D4, unlike the real metal; the moments lower it by about 40 meV per atom) and ferromagnetic fcc Co (space group Fm-3m; r²SCAN+D4 puts this form 26 meV per atom lower than hcp Co).", "Magnetism: antiferromagnetic, with no net moment. Spins are opposed in all of the Co–Co pairs at 2.80 Å. The spins form alternating (001) layers, 2.8 Å apart. The moments within atomic spheres, whose radii are about 0.4 of each atom's shortest bond and so grow with it, are Co ±0.83 μB.", "This is the lowest state found from 17 collinear starts. On the structure relaxed from parallel spins, rougher runs with fewer k-points give the states these energies in meV per Co, by the share of pairs that are opposed: this order (all of Co–Co at 2.81 Å and none at 4.43 Å), −12.4; all of Co–Co at 2.81 Å and all at 4.43 Å, −1.3; Co opposed to Sc (all of Co–Sc at 2.70 Å, none of Co–Co at 2.81 Å and none at 4.43 Å) (0.2 μB on Sc and 0.4 μB on Co), 0. With each relaxed and with the full k-points, this state lies 13.9 meV per Co below the state that parallel spins led to. Some spins of a parallel start turned over by themselves, so there is no relaxed parallel state to compare with. The list leaves out the state without moments, which lies at +9.6.", "Band gap (r²SCAN+D4): none, so it is a metal. The density of states at the Fermi level, averaged over about 0.1 eV, is 0.98 per eV per atom."]}, "run_times": {"this_calculation": ["r²SCAN+D4 single point, 19 runs: from 10 s (6 atoms, 5×5×5 k-mesh, spin-polarised) to 75 s (12 atoms, 144 k-points, spin-polarised, light settings) on 4 vCPUs, summing to 11 min.", "r²SCAN+D4 single point, 2 runs (12 atoms, spin-polarised): 7 s (144 k-points, light settings) and 31 s (384 k-points) on 16 vCPUs (Intel Xeon).", "r²SCAN+D4 relaxation, 2 runs (spin-polarised): 7 s (6 atoms, 7×7×7 k-mesh, 4 steps) and 23 s (12 atoms, 180 k-points, 5 steps) on 16 vCPUs.", "r²SCAN+D4 single point with band energies (12 atoms, 384 k-points, bands at 123 k-points, spin-polarised): 20 s on 16 vCPUs (AMD EPYC).", "Together these used 66 vCPU-minutes."]}}